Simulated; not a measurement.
{"property": "binding energies and charge levels of a defect pair", "host": "rutile SnO₂", "formula": "SnO2", "space_group": "P4_2/mnm", "defect": "Ga on a site of Sn next to Zn on a site of Sn", "symbol": "Ga_Sn–Zn_Sn", "method": "The defects' values and the gaps are calculated by DFT, and not measured. The main ones are the hybrid HSE06's, with PBE0's and r²SCAN's beside them where those were obtained. The program is the DFT code, a plane-wave PAW code, at 420 eV, with one mean-value k-point in each supercell. In every functional the cell is held at r²SCAN's lattice, and the host's sites and the distances between them are r²SCAN's. At each charge r²SCAN relaxed many starts in the small cell (sites, bonds made or broken, spins and random moves), and the best of those in the main cell. HSE06 then relaxed the best few at the charges that might be stable, with further starts where a carrier might settle on one atom. PBE0, whose gap is wider, relaxed HSE06's lowest states again. Charged cells have Kumagai and Oba's correction (Phys. Rev. B 89, 195205), by our own code, with the static permittivity. Band edges are the perfect crystal's in the same functional, a hybrid's from a coarse mesh plus r²SCAN's change to a fine one, and they aren't shifted to the measured gap. As a check of the size, r²SCAN's lowest structures were relaxed again in the large cell. There is no spin–orbit coupling, dispersion term or vibrational energy. Each run's spin is collinear and fixed. Open shells with no net spin were tried only on dangling bonds in a covalent crystal, or where some moments had turned over by themselves. Holes on separate anions were mostly tried only with parallel spins, so their net spin is undecided.", "known_error": "Against 60 measured levels of pairs, most of them in Si and none a deep one in an oxide, this method's HSE06 missed by 0.09 eV on average and by at most 0.42, so close levels or spins may be in the wrong order, and 14 of the 60 came out metastable or at or beyond a band's edge. Against 18 measured binding energies HSE06 missed by 0.21 eV on average and by at most 0.74, nearly always binding too strongly. Other functionals' values weren't checked against measurements. Levels in wide-gap oxides and nitrides are probably less sure, since they move with the share of exact exchange. The large cell moved about 95% of r²SCAN's levels and bindings by 0.09 eV or less, though it tends to move a layered host's further. Searching 61 defects again, with three times the random moves, found a lower state in HSE06 for 5 of them, by 0.2 to 0.5 eV, and at 7 of 183 stable charges.", "definitions": "The two parts are nearest neighbours of their kinds of site, and an interstitial lies beside its partner or on an atom beside it. A binding energy is the separate parts' energy less the pair's, so it's positive where they attract. At a fixed charge the parts share it in the cheapest way that their counted states allow, which may leave a hole (h⁺) or an electron (e⁻) to the crystal. At a given Fermi level each has its own stable charge, and electrons come and go at that level. A neutral defect is the lowest of its neutral state and its charged ones with their carriers given to the crystal, at the band's edge or self-trapped. Each charge has the lowest sites, shape and spin that were found for it, so a level may join states on unlike sites. Levels are thermodynamic. Stable charges, structures and unlabelled values are HSE06's. A level at or just beyond an edge is of a localised state, and may lie inside the real gap, above all where HSE06's is too narrow. Another functional's values are for the same charges, from its own valence band, and may lie outside its own gap. They're left out where no such state was obtained in it, or its lowest isn't counted. A state isn't counted if a carrier has over 30% of its weight spread on the far half of the atoms, so shallow, hydrogen-like levels are missing, and such a donor or acceptor shows as charged across the gap. Nor is one in which the host breaks down at an extreme charge, by joining its anions with more holes than the parts bring or by further atoms leaving their sites, though most that have a milder charge's shape do count, as do most pairs with v_O at +2. Such states weren't searched in full. A state's energy is its cell's less the perfect cell's, with its electrons exchanged at the valence band's top and no reservoir for its atoms. Its nearest atoms are in Å from its middle. An atom's moment is the spin in its share of the cell, which can be a neighbour's dangling bond's. A small v is a vacancy.", "notes_with_values_in_HSE06_unless_they_name_another_method": ["Some of these results are doubtful; see the notes after them."], "band_gap_eV": {"HSE06": 2.84, "PBE0": 3.55, "r2SCAN": 1.77}, "binding_energies": {"at_fixed_charge": [{"reaction": "Ga_Sn(0) + Zn_Sn(0) → Ga_Sn–Zn_Sn(0)", "binding_eV": {"HSE06": 1.39, "PBE0": 1.38, "r2SCAN": 0.5, "r2SCAN_in_the_large_cell": 0.52}}, {"reaction": "Ga_Sn(-1) + Zn_Sn(0) → Ga_Sn–Zn_Sn(-1)", "binding_eV": {"HSE06": 0.81, "PBE0": 0.8, "r2SCAN": 0.21, "r2SCAN_in_the_large_cell": 0.22}}, {"reaction": "Ga_Sn(-1) + Zn_Sn(-1) → Ga_Sn–Zn_Sn(-2)", "binding_eV": {"HSE06": 0.14, "PBE0": 0.14, "r2SCAN": -0.16, "r2SCAN_in_the_large_cell": -0.17}}, {"reaction": "Ga_Sn(-1) + Zn_Sn(-2) → Ga_Sn–Zn_Sn(-3)", "binding_eV": {"HSE06": -0.72, "PBE0": -0.72, "r2SCAN": -0.72, "r2SCAN_in_the_large_cell": -0.72}}], "by_fermi_level_in_HSE06": [{"fermi_level": "the valence band's top", "reaction": "Ga_Sn(+1) + Zn_Sn(+2) + 3 e⁻ → Ga_Sn–Zn_Sn(0)", "doubt": "Undecided, since in HSE06 it would move by -0.8 eV with the rearranged states that aren't counted.", "binding_eV": {"HSE06": 0.53}}, {"fermi_level": "mid-gap", "reaction": "Ga_Sn(-1) + Zn_Sn(-2) → Ga_Sn–Zn_Sn(-1) + 2 e⁻", "binding_eV": {"HSE06": 0.18}}, {"fermi_level": "the conduction band's bottom", "reaction": "Ga_Sn(-1) + Zn_Sn(-2) → Ga_Sn–Zn_Sn(-3)", "binding_eV": {"HSE06": -0.72}}], "between_neutral_defects_in_HSE06": {"binding_eV": {"HSE06": 1.39}, "with_their_carriers_in_the_crystal": []}, "further_apart_in_r2SCAN": {"charge": -3, "about": "Some pairings beyond nearest neighbours, on the nearest pair's kinds of site, each relaxed once at its spin, with no search. A negative energy means that it's bound more strongly.", "pairings": [{"sites_apart_Å": 4.76, "energy_above_the_nearest_pair_eV": {"r2SCAN": -0.25}}, {"sites_apart_Å": 4.76, "energy_above_the_nearest_pair_eV": {"r2SCAN": -0.22}}]}}, "stable_charges_in_HSE06": [0, -1, -2, -3], "charge_transition_levels": [{"transition": "(0/-1)", "above_valence_band_eV": {"HSE06": 1.27, "PBE0": 1.65, "r2SCAN": 0.43, "r2SCAN_in_the_large_cell": 0.44}, "below_conduction_band_in_HSE06_eV": 1.57}, {"transition": "(-1/-2)", "above_valence_band_eV": {"HSE06": 1.66, "PBE0": 2.04, "r2SCAN": 0.56, "r2SCAN_in_the_large_cell": 0.57}, "below_conduction_band_in_HSE06_eV": 1.18}, {"transition": "(-2/-3)", "above_valence_band_eV": {"HSE06": 2.08, "PBE0": 2.48, "r2SCAN": 1.22, "r2SCAN_in_the_large_cell": 1.22}, "below_conduction_band_in_HSE06_eV": 0.76}], "parts_alone": {"Ga_Sn": {"stable_charges_in_HSE06": [1, 0, -1], "charge_transition_levels": [{"transition": "(+1/0)", "above_valence_band_eV": {"HSE06": 0.36, "PBE0": 0.75}, "below_conduction_band_in_HSE06_eV": 2.48}, {"transition": "(0/-1)", "above_valence_band_eV": {"HSE06": 0.68, "PBE0": 1.08, "r2SCAN": 0.15, "r2SCAN_in_the_large_cell": 0.14}, "below_conduction_band_in_HSE06_eV": 2.16}]}, "Zn_Sn": {"stable_charges_in_HSE06": [2, 1, 0, -1, -2], "charge_transition_levels": [{"transition": "(+2/+1)", "above_valence_band_eV": {"HSE06": 0.02, "PBE0": 0.4}, "below_conduction_band_in_HSE06_eV": 2.83}, {"transition": "(+1/0)", "above_valence_band_eV": {"HSE06": 0.49, "PBE0": 0.88, "r2SCAN": -0.19, "r2SCAN_in_the_large_cell": -0.17}, "below_conduction_band_in_HSE06_eV": 2.35}, {"transition": "(0/-1)", "above_valence_band_eV": {"HSE06": 0.98, "PBE0": 1.38, "r2SCAN": 0.19, "r2SCAN_in_the_large_cell": 0.17}, "below_conduction_band_in_HSE06_eV": 1.86}, {"transition": "(-1/-2)", "above_valence_band_eV": {"HSE06": 1.23, "PBE0": 1.62, "r2SCAN": 0.67, "r2SCAN_in_the_large_cell": 0.68}, "below_conduction_band_in_HSE06_eV": 1.61}]}}, "states": [{"method": "HSE06", "charge": 0, "stable_for_fermi_levels_eV": [0.0, 1.27], "net_spin_μB": 1, "structure": "One O lies between the sites, with 1 O at 1.31 Å. One Ga lies on a 6-fold site of Sn, with 5 O at 1.87 to 2.00 Å. One Zn lies 0.51 Å from a 6-fold site of Sn, with 5 O at 1.89 to 2.26 Å. A 3-fold site of O is empty, 1.41 Å from the O, 2.32 Å from the Ga and 2.42 Å from the Zn. Its largest moments, in μB, are 0.54 on O and 0.36 on O.", "energy_eV": {"HSE06": 4960.74}, "of_which_Kumagai_Oba_correction_eV": 0, "nearest_atoms": ["O 0.30 -0.78 1.07", "Ga 1.26 1.44 -1.50", "Zn -1.75 -1.04 0.15", "O -0.04 -1.72 1.91", "O 2.10 2.26 -2.96", "O -2.77 -2.64 0.30", "O -2.20 -0.06 -1.41", "O 1.92 2.09 0.23", "O 0.26 0.43 -2.87", "O 2.50 -0.11 -1.30", "O -0.29 2.68 -1.31", "O -2.20 -0.14 1.90", "Sn 1.20 1.38 1.98", "O -0.36 -1.98 -1.31", "O 2.58 -0.11 1.90", "O 2.12 -2.58 0.29", "O 0.20 0.44 3.52", "O -0.34 2.69 1.87"], "next_state_found": {"method": "HSE06", "higher_by_eV": {"HSE06": 0.2}, "net_spin_μB": 1, "structure": "One O lies between the sites, with 1 O at 1.31 Å and 1 Ga at 2.00 Å. One Zn lies on a 6-fold site of Sn, with 5 O at 1.96 to 2.15 Å. One Ga lies 0.54 Å from a 6-fold site of Sn, with 5 O at 1.82 to 2.20 Å. A 3-fold site of O is empty, 1.57 Å from the O, 2.29 Å from the Zn and 2.44 Å from the Ga. Its largest moments, in μB, are 0.55 on O and 0.33 on O."}}, {"method": "HSE06", "charge": -1, "stable_for_fermi_levels_eV": [1.27, 1.66], "net_spin_μB": 0, "structure": "One O lies between the sites, with 1 O at 1.46 Å, 1 Ga at 1.95 Å and 1 Sn at 2.34 Å. One Ga lies 0.33 Å from a 6-fold site of Sn, with 6 O at 1.86 to 2.36 Å. One Zn lies on a 6-fold site of Sn, with 5 O at 1.97 to 2.10 Å. A 3-fold site of O is empty, 1.20 Å from the O, 2.29 Å from the Ga and 2.29 Å from the Zn.", "energy_eV": {"HSE06": 4962.007}, "of_which_Kumagai_Oba_correction_eV": 0.348, "nearest_atoms": ["O 0.13 -0.63 0.99", "Ga -1.57 -1.12 0.16", "Zn 1.25 1.40 -1.44", "O -0.11 -1.74 1.90", "O -2.19 -0.14 -1.30", "O -2.73 -2.57 0.29", "O 2.09 2.24 -3.01", "O -2.28 -0.25 1.84", "O 1.96 2.09 0.34", "O -0.44 -2.04 -1.28", "O 2.55 -0.21 -1.29", "O -0.36 2.70 -1.29", "O 0.20 0.36 -2.93", "Sn 1.15 1.24 1.95", "O 2.61 -0.18 1.93", "O 0.16 0.41 3.55", "O -0.36 2.64 1.88", "O 2.09 -2.60 0.29"], "next_state_found": {"method": "HSE06", "higher_by_eV": {"HSE06": 0.08}, "net_spin_μB": 0, "structure": "One O lies between the sites, with 1 O at 1.46 Å, 1 Zn at 2.04 Å and 1 Sn at 2.19 Å. One Ga lies on a 6-fold site of Sn, with 5 O at 1.88 to 2.01 Å. One Zn lies 0.36 Å from a 6-fold site of Sn, with 6 O at 1.94 to 2.43 Å. A 3-fold site of O is empty, 1.18 Å from the O, 2.32 Å from the Ga and 2.29 Å from the Zn."}}, {"method": "HSE06", "charge": -2, "stable_for_fermi_levels_eV": [1.66, 2.08], "net_spin_μB": 1, "structure": "One Ga lies on a 6-fold site of Sn, with 6 O at 1.93 to 2.08 Å. One Zn lies on a 6-fold site of Sn, with 6 O at 2.04 to 2.30 Å. Those two atoms are 3.97 Å apart. Its largest moments, in μB, are 0.94 on O.", "energy_eV": {"HSE06": 4963.663}, "of_which_Kumagai_Oba_correction_eV": 1.017, "nearest_atoms": ["Ga 1.27 -1.28 0.83", "Zn -1.27 1.28 -0.83", "O 2.62 -2.65 0.83", "O 0.28 -2.10 -0.70", "O 2.09 -0.29 -0.70", "O 0.27 -2.10 2.38", "O 2.09 -0.28 2.38", "O -2.15 2.16 -2.44", "O -0.20 0.20 0.90", "O -2.12 2.13 0.87", "O 0.29 2.68 -0.76", "O -2.67 -0.27 -0.75", "O -0.28 0.28 -2.40"], "next_state_found": {"method": "HSE06", "higher_by_eV": {"HSE06": 0.13}, "net_spin_μB": 1, "structure": "One Ga lies on a 6-fold site of Sn, with 6 O at 1.95 to 2.09 Å. One Zn lies on a 6-fold site of Sn, with 6 O at 2.00 to 2.23 Å. Those two atoms are 3.96 Å apart. Its largest moments, in μB, are 0.93 on O."}}, {"method": "HSE06", "charge": -3, "stable_for_fermi_levels_eV": [2.08, 2.84], "net_spin_μB": 0, "structure": "One Ga lies on a 6-fold site of Sn, with 6 O at 1.90 to 2.08 Å. One Zn lies on a 6-fold site of Sn, with 6 O at 2.08 to 2.18 Å. Those two atoms are 3.58 Å apart.", "energy_eV": {"HSE06": 4965.746}, "of_which_Kumagai_Oba_correction_eV": 2.014, "nearest_atoms": ["Ga 1.13 -1.14 0.79", "Zn -1.13 1.14 -0.79", "O -0.21 0.21 0.83", "O 2.12 -0.30 -0.77", "O 0.29 -2.12 -0.77", "O 0.29 -2.13 2.36", "O 2.13 -0.30 2.36", "O 2.60 -2.62 0.79", "O -0.25 0.26 -2.47", "O 0.31 2.68 -0.82", "O -2.69 -0.29 -0.82", "O -2.11 2.12 0.83", "O -2.12 2.13 -2.46"], "next_state_found": {"method": "HSE06", "higher_by_eV": {"HSE06": 0.21}, "net_spin_μB": 0, "structure": "One Ga lies on a 6-fold site of Sn, with 6 O at 1.93 to 2.08 Å. One Zn lies on a 6-fold site of Sn, with 6 O at 2.08 to 2.17 Å. Those two atoms are 3.06 Å apart."}}], "search": {"charges_tried": [-5, -4, -3, -2, -1, 0, 1], "r2SCAN_relaxations_in_the_small_cell": 387, "r2SCAN_relaxations_in_the_main_cell": 31, "HSE06_relaxations": 43}, "host_crystal": {"lattice": "relaxed in r²SCAN", "primitive_cell_Å": ["0.0000 0.0000 3.2003", "4.7600 0.0000 0.0000", "0.0000 4.7600 0.0000"], "atoms_Å": ["Sn 0.0000 0.0000 0.0000", "Sn 2.3800 2.3800 1.6002", "O 1.4560 1.4560 0.0000", "O 3.3040 3.3040 0.0000", "O 0.9240 3.8361 1.6002", "O 3.8361 0.9240 1.6002"], "static_permittivity_in_r2SCAN_xx_yy_zz": [11.9, 11.9, 9.6], "supercells": {"small": {"atoms": 72, "nearest_image_Å": 9.6}, "main": {"atoms": 120, "nearest_image_Å": 12.4, "matrix": [[-2, 2, -1], [2, -1, -2], [-2, -2, 1]], "k_point": [0.188, -0.23, 0.25]}, "large": {"atoms": 288, "nearest_image_Å": 16.5}}}, "notes_on_the_results": {"notes_with_values_in_HSE06_unless_they_name_another_method": ["Ga_Sn–Zn_Sn(0) has more of the host's atoms off their sites than at -3, so its further carriers may be held by the rearranged host as much as by the defect.", "Ga_Sn–Zn_Sn(-1) has more of the host's atoms off their sites than at -3, so its further carriers may be held by the rearranged host as much as by the defect.", "Ga_Sn–Zn_Sn(+1) has a state in which atoms of the host have joined or left their sites to take the further holes, which isn't counted. It would lie under the less positive charges for a Fermi level below 0.86 eV.", "Zn_Sn(+2) has a state in which atoms of the host have joined or left their sites to take the further holes, which isn't counted. It would lie under the less positive charges for a Fermi level below 1.04 eV. The state that is given lies 1.64 eV above it."]}, "run_times": ["search of many r²SCAN relaxations, four at a time, in the small cell, 10 runs (72 atoms): 324 to 1,821 s each on 16 vCPUs (AMD EPYC).", "r²SCAN relaxation, in the main cell, 34 runs: 39 to 292 s each on 8 vCPUs (AMD EPYC).", "HSE06 band edges, in the primitive cell (6 atoms): 9 s on 32 vCPUs (AMD EPYC).", "r²SCAN band edges, in the primitive cell, 2 runs (6 atoms): 8 s each on 32 vCPUs (AMD EPYC).", "HSE06 relaxation, in the main cell, 44 runs: 6 to 22 s each on one H100.", "r²SCAN relaxation, in the large cell, 5 runs: 4 to 14 s each on one H100.", "PBE0 relaxation, in the main cell, 5 runs: 5 to 9 s each on one H100.", "PBE0 band edges, in the primitive cell (6 atoms): 8 s on 32 vCPUs (AMD EPYC)."]}